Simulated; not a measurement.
{"formula": "AgInTeSe", "space_group": "Cc", "property": "point defect", "of": {"defect": "Ag vacancy"}, "method": {"name": "r²SCAN+rVV10 supercell at one k-point, searched from several starting structures in PBEsol, corrected for its size, and set against HSE06's band edges", "program": "VASP 6.6.1, with our DFT code for the band edges and the permittivity, and pydefect 0.10.1 for the correction"}, "notes": ["The remaining notes are on the crystal's structure and ground state.", "r²SCAN+rVV10 puts Cu's and Ag's filled d levels too high, so such a compound's gap is typically 0.6 to 1.1 eV too narrow, and can close.", "With spin–orbit coupling a gap in r²SCAN+rVV10 is usually too narrow, so it needn't be nearer the real one than the gap without."], "caution": "Some of these results are doubtful; see the notes after them.", "values": {"host_band_gap_eV": 0.92, "stable_charges": [0, -1], "transition_levels": [{"charges": "0/-1", "above_valence_band_eV": 0.04, "below_conduction_band_eV": 0.88, "kind": "shallow acceptor"}], "formation_energy_with_fermi_level_at_valence_band_top_eV": {"0": 0.74, "-1": 0.78}, "formation_energy_with_fermi_level_in_mid_gap_eV": 0.32, "growth_for_these_energies": {"favours_the_defect": "most", "chemical_potentials_from_elements_at_0_K_eV": {"Ag": -0.12}, "in_equilibrium_with": ["the phases into which the crystal would decompose, in its place", "elemental Te", "solid Ag₂Te from the Materials Project"]}, "opposite_growth": {"chemical_potentials_from_elements_at_0_K_eV": {"Ag": 0.0}, "in_equilibrium_with": ["the phases into which the crystal would decompose, in its place", "elemental Ag"], "adds_to_formation_energy_eV": 0.12}}, "structure": {"cell": {"a": 8.888, "b": 8.899, "c": 7.527, "beta": 125.23}, "sites": [["Ag", "4a", 0, 0.1396, 0], ["In", "4a", 0.0198, 0.383, 0.4984], ["Te", "4a", 0.135, 0.1214, 0.7482], ["Se", "4a", 0.1362, 0.3796, 0.2495]], "relaxed_in": "r²SCAN+rVV10", "starting_structure": "a calculated one from the Open Quantum Materials Database"}, "ground_state": {"method": "r²SCAN+rVV10", "program": "our DFT code", "energy_above_hull_meV_per_atom": 7, "magnetic_order": "none"}, "notes_on_the_results": {"notes": ["Charges from +1 to −1 were calculated, in a supercell of 48 atoms whose images lie 11.7 Å apart. There, at one mean-value k-point, away from Γ, VASP relaxed six defect structures with PBEsol, and then, with r²SCAN+rVV10, the best at each charge that the defect held. A relaxation stops, often at its first step in the second functional, once it is predicted to gain under 4 meV more in the first or 8 meV in the second, and that gain is counted. One that runs out of steps may have up to 50 meV left. The size correction (after Kumagai and Oba) uses a static permittivity of 10.3 to 11.2 by axis, from our DFT code's perturbation theory with r²SCAN. That functional gives this crystal a direct gap of only 0.48 eV, so the permittivity is a rough one, from a coarse k-mesh that avoids the points of high symmetry.", "Aligned by the mean electrostatic potential, HSE06's valence-band top lies 0.29 eV below r²SCAN+rVV10's, and its conduction-band bottom 0.20 eV above r²SCAN+rVV10's, whose gap is 0.43 eV with the supercell's settings. These values leave out spin–orbit coupling, which narrows the ground state's gap by 0.10 eV. Unless it is said below, a deep level stays put while those edges move, so its depth changes by that edge's shift.", "The level (0/−1) is shallow: no deeper state of its hole was found by a search that began in PBEsol, and a hydrogen-like model with a calculated band mass of 0.37 free-electron masses binds it by roughly 0.045 eV.", "At a charge of −1, its 2 nearest Se (at first 2.64 Å away) move about 0.15 Å inwards, and its 2 nearest Te (at first 2.78 Å away) move about 0.25 Å inwards.", "These energies put the crystal 7 meV per atom above its competing phases of other formulas, which is within the functional's error, so it is taken as level with them, which narrows the chemical potentials' range or fixes them.", "With the Fermi level less than 0.14 eV below the conduction-band bottom its energy is below zero, so it would form until it had pushed the Fermi level back."], "on_the_method": {"known_error": "This sort of defect wasn't checked systematically, but donors' levels deeper than 0.1 eV were 0.4 eV from measured ones on average, and anion vacancies' 0.6 eV; formation energies were 0.5 eV off for Schottky and Frenkel pairs, nearly all in halides, and a like calculation of neutral oxygen vacancies was 0.8 eV off."}}, "run_times": {"this_property": ["Our DFT code, r²SCAN single point, 2 runs (8 atoms): 12 s (36 k-points) and 30 s (180 k-points) on 4 vCPUs (AMD EPYC).", "Our DFT code, r²SCAN single point with band energies (8 atoms, 100 k-points, bands at 146 k-points): 18 s on 16 vCPUs (AMD EPYC).", "Our DFT code, r²SCAN single point with band energies (8 atoms, 100 k-points, bands at 5 k-points): 19 s on 4 vCPUs (AMD EPYC).", "Our DFT code, HSE06 single point with band energies (8 atoms, 75 k-points, bands at 1 k-point): 2.7 min on 16 vCPUs (AMD EPYC).", "Our DFT code, HSE06 single point (8 atoms, 75 k-points): 2.3 min on 16 vCPUs (AMD EPYC).", "Our DFT code, r²SCAN single point with band energies (8 atoms, 75 k-points, bands at 4 k-points): 14 s on 4 vCPUs (AMD EPYC).", "Our DFT code, r²SCAN DFPT permittivity and Born charges with their ground state (8 atoms, 32 k-points): 2.3 min on 16 vCPUs (AMD EPYC).", "Our DFT code, r²SCAN DFPT Γ-point phonons with their ground state (8 atoms, 32 k-points): 12 min on 16 vCPUs (AMD EPYC).", "pydefect, finite-size charge corrections, 5 runs: 2 s each on 4 vCPUs (AMD EPYC), summing to 10 s.", "Its runs, timed or not, include those on the perfect crystal, and any on an element, but not those behind its hull of competing phases."]}}